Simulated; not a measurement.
{"formula": "KHfO(AsO4)", "space_group": "C2/c", "property": "refractive index and optical absorption", "method": {"name": "r²SCAN by independent particles, moved to HSE06's gap, without excitons, local fields, phonons or spin–orbit coupling", "program": "dft", "known_error": "In our tests on 54 crystals with direct gaps over 1.2 eV, it missed the refractive index measured below the gap by 3% on average, while Abbe numbers were about a quarter too high, and absorption near the edge was often only half the measured."}, "notes": ["The remaining notes are on the crystal's structure and ground state.", "The gap in r²SCAN is typically 20 to 30% too narrow, by our tests."], "caution": "The crystal's structure or ground state is in some doubt; see the notes after the results.", "values": {"refractive_index_at_long_wavelengths": 1.78, "electronic_permittivity": 3.16, "refractive_index_at_589_nm": 1.8, "refractive_index_at_589_nm_by_polarisation": {"nearly perpendicular to the bc plane": 1.75, "along b": 1.78, "at 3° from c": 1.87}, "birefringence_at_long_wavelengths": 0.117, "birefringence_at_589_nm": 0.127, "abbe_number": 47, "onset_of_direct_absorption_at_1_per_μm_eV": 5.39, "onset_above_band_gap_eV": 0.45, "onset_of_direct_absorption_at_10_per_μm_eV": 6.77, "direct_absorption_at_589_nm_per_μm": 0, "efficiency_of_an_ideal_solar_cell_0.5_μm_thick_by_direct_absorption_percent": 0.0}, "structure": {"cell": {"a": 7.143, "b": 9.375, "c": 7.598, "beta": 115.45}, "sites": [["K", "4e", 0, 0.3301, 0.25], ["Hf", "4a", 0, 0, 0], ["As", "4e", 0, 0.6867, 0.25], ["O", "4e", 0, 0.0621, 0.25], ["O", "8f", 0.0882, 0.2107, 0.6179], ["O", "8f", 0.1892, 0.4217, 0.9031]], "relaxed_in": "r²SCAN", "starting_structure": "a calculated one from the Alexandria database"}, "ground_state": {"method": "r²SCAN", "program": "dft", "energy_above_hull_meV_per_atom": 35, "magnetic_order": "none"}, "notes_on_the_results": {"notes": ["Every transition is moved up by 1.20 eV, which makes the least direct gap 4.95 eV, as in HSE06. That is also its band gap.", "The transition across r²SCAN's least direct gap, at Γ, is weak: its Kane energy 2|p|²/m is 0.11 eV, as a mean over polarisations. The first transition at that point whose mean Kane energy is 1 eV or more lies 1.79 eV higher.", "Direct absorption that is under 1 per μm, but can still matter in a thick piece, begins at the least direct gap of 4.95 eV.", "Some polarisation reaches 1 per μm at 5.33 eV, and at 6.02 eV all of them do, a spread of 0.69 eV. The first polarisation lies along b and the last at 3° from a, 90° apart.", "Up to 12 eV, the mean ε₂, smoothed by 0.1 eV, has peaks of 4.0 at 7.4 eV, 4.0 at 8.4 eV and 3.0 at 11.0 eV.", "The onsets share the error of HSE06's gap. In our tests on crystals other than halides to which it gave 4 to 6 eV, HSE06 missed 14 measured band gaps by 0.4 eV on average, nearly always too narrow, and 28 edges of absorption by as much, either way.", "The remaining notes are on the crystal's structure and ground state.", "The crystal lies 35 meV per atom above another structure of this formula, one built by analogy with a form of KTiAsO₅, in space group Pna2_1."]}, "run_times": {"this_property": ["HSE06 single point with band energies (16 atoms, 24 k-points, bands at 3 k-points): 21 s on 16 vCPUs (Intel Xeon).", "r²SCAN single point with independent-particle optics (16 atoms, 84 k-points, 140 bands, k·p interpolation between the k-points): 1.8 min on 4 vCPUs (Intel Xeon).", "r²SCAN single point with independent-particle optics (16 atoms, 84 k-points, 1 k-point for the optics, 39 empty bands): 49 s on 4 vCPUs (Intel Xeon).", "Together these used 16 vCPU-minutes."]}}